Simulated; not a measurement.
{"formula": "La2ZrPt3Ge4", "space_group": "P-4m2", "property": "optical response and colour of a metal", "method": {"name": "r²SCAN", "program": "dft", "known_error": "In our tests on 21 metals, its reflectance near 633 nm missed the measured one by 4 percentage points in the median, but by 19 to 28 in copper, TiN and AuAl₂, and in an earlier test by 38 in VN."}, "notes": ["The spectrum is that of independent particles, without local fields or spin–orbit coupling. The free electrons' damping isn't calculated, but taken as 0.1 eV. The transitions between bands are smeared by 0.1 eV, and their lifetimes, which would smooth peaks and dips, are left out.", "A reflectance is a flat surface's at normal incidence, and the colour is that of its mirror reflection in daylight. They and ε are means over polarisations. The film is free-standing and has that mean ε, and the sunlight is AM1.5G. The sphere is far smaller than the wavelength, and a value for a range is a mean over photon energy.", "r²SCAN misplaces the f levels of La, so the transitions from or to them are unreliable.", "The lowest plasmon is taken as the first energy at which ε₁ rises through zero with an ε₂ under 2, or under 5 if that zero is sharp. The strongest peak of energy loss can lie far higher. Over 8 eV ε₁ often grazes zero, so the plasmon can be many eV wide, and another zero could have counted. Its energy hasn't been tested against measurement."], "structure": {"cell": {"a": 4.333, "c": 10.855}, "sites": [["La", "2g", 0, 0.5, 0.2664], ["Zr", "1a", 0, 0, 0], ["Pt", "1b", 0.5, 0.5, 0], ["Pt", "2g", 0, 0.5, 0.617], ["Ge", "1c", 0.5, 0.5, 0.5], ["Ge", "1d", 0, 0, 0.5], ["Ge", "2g", 0, 0.5, 0.8506]], "relaxed_in": "r²SCAN", "starting_structure": "a calculated one from the Alexandria database"}, "values": {"unscreened_plasma_energy_of_free_electrons_eV": 3.08, "least_unscreened_plasma_energy_over_polarisations_eV": 1.09, "polarisation_of_plasmon_and_onset": "across c", "lowest_plasmon_eV": 15.42, "interband_onset_eV": null, "reflectance_percent": {"450 nm": 46, "550 nm": 49, "633 nm": 53, "650 nm": 54}, "permittivity_at_633_nm": {"ε1": 0.92, "ε2": 20}, "interband_ε2": {"0.5 eV": 38, "0.75 eV": 26, "1 eV": 25, "1.25 eV": 22, "1.5 eV": 20, "2 eV": 19, "3 eV": 11, "5 eV": 9.0}, "colour_CIELAB": {"L*": 76, "a*": 0, "b*": 3, "C*": 3}, "sunlight_absorbed_by_an_opaque_piece_percent": 47, "daylight_through_a_10_nm_film_percent": 26, "width_of_hyperbolic_range_eV": 0.0, "absorption_of_a_small_sphere_in_water_um2_per_um3": {"400 to 700 nm": 16, "700 to 1350 nm": 5.5}, "mean_interband_ε2_from_800_to_2500_nm": 25}, "ground_state": {"method": "r²SCAN", "program": "dft", "energy_above_hull_meV_per_atom": 71, "magnetic_order": "none"}, "notes_on_the_results": {"notes": ["The free electrons' plasma energy is 3.08 eV (3.7 across c and 1.1 along c). The plasmon is given for light polarised across c, where the crystal conducts best. That polarisation's ε₁ first rises through zero at 1.19 eV, but with an ε₂ of 21 that is too damped to count as a plasmon. The lowest zero that is sharp, or has little loss, is the plasmon at 15.42 eV.", "For light polarised across c, the ε₂ of the transitions between bands is already over 1 at 0.3 eV, the lowest energy that is looked at, so no onset is given. A clear window, in which it stays under 1 just above the plasmon, is looked for only where the plasmon lies under 5 eV.", "At 633 nm, by axis, ε is 1.7 + 19i across c and −0.61 + 20i along c. Depending on the polarisation, it reflects 52% across c and 55% along c, a contrast of 3 points.", "The absorption of a small sphere of it in water has no strong, clear peak between 0.5 and 5 eV, but rises to 49 μm² per μm³ by 5 eV. The sphere's plasmon needs ε₁ near −3.5 and a small ε₂.", "From 4.15 eV to 5.35 eV, ε₁ is negative for one polarisation and positive for another, and that is the widest of several such stretches. But to count as hyperbolic it has to be larger in size than ε₂ in both, and no such range is 0.05 eV wide. Within that stretch it comes nearest at 5.20 eV, where ε is 1.0 + 9.0i across c and −1.1 + 9.9i along c."]}, "run_times": {"this_property": ["r²SCAN single point with independent-particle optics (10 atoms, 294 k-points, 147-point k-mesh for the optics, 176 bands, k·p interpolation between the k-points): 1.8 min on 4 vCPUs (AMD EPYC)."]}}